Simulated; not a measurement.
{"formula": "Ti2NiSi2", "space_group": "C2/m", "property": "band gap", "method": {"name": "HSE06, without phonons or spin–orbit coupling", "program": "dft", "known_error": "In our tests HSE06 closed several narrow gaps, of up to 0.3 eV, and an optical one of 0.75 eV. A zero can also be false where the real crystal has a lower symmetry."}, "structure": {"cell": {"a": 9.421, "b": 3.725, "c": 8.92, "beta": 117.95}, "sites": [["Ti", "4i", 0.0064, 0, 0.1774], ["Ti", "4i", 0.1868, 0, 0.5995], ["Ni", "4i", 0.2834, 0, 0.1396], ["Si", "4i", 0.3586, 0, 0.9285], ["Si", "4i", 0.4759, 0, 0.6187]], "relaxed_in": "r²SCAN", "starting_structure": "a calculated one from the Alexandria database"}, "values": {"band_gap_eV": 0.0}, "ground_state": {"method": "r²SCAN", "program": "dft", "energy_above_hull_meV_per_atom": 32, "band_gap_eV": 0.0, "magnetic_order": "none"}, "run_times": {"this_property": ["HSE06 single point with band energies (10 atoms, 135 k-points, bands at 14 k-points): 4.8 min on 16 vCPUs (AMD EPYC)."]}}